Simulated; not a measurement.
{"film": "amorphous In–Ga–Zn oxide (In:Ga:Zn = 1:3:6)", "defect": "two H in an oxygen vacancy", "method": "Plane-wave PAW DFT in VASP 6.6.1, with the potentials In_d, Ga_d_GW, Zn, O and H, at 450 eV, in a periodic amorphous cell of about 72 metal atoms, made self-consistent at the one k-point (¼, ¼, ¼). Each run begins with a rough one in PBEsol, which in a charged cell gives a BRMIX warning, as it starts from neutral atoms. Every run is a single point at a structure that r²SCAN relaxed in our DFT code, in a cell that a learned potential had quenched. A defect's structure is a minimum from a search about one site. It needn't be the lowest there, nor its charge the stable one. The cell has one defect for about 100 O, and a uniform background cancels any charge. Its O are matched to the perfect film's by the least movement, which also names any vacant site, and a distance from the defect is from the nearest of that site and its H. r²SCAN and LAK are meta-GGAs, and HSE06 is a screened hybrid. A quadrupole coupling, as NMR sees it, is C_Q = eQV_zz/h, where V_zz is the largest principal value in size of the electric field gradient at the nucleus, with the atoms at rest and no spin. η is that tensor's asymmetry, from 0 to 1, and near 1 the sign of C_Q means little. Q is 2.85783 for ²H, −25.58 for ¹⁷O, 772 for ¹¹⁵In, 107 for ⁷¹Ga and 122 for ⁶⁷Zn, in mb (Pyykkö, Mol. Phys. 116, 1328, 2018), the last good to 8%. The cores are frozen, so their polarisation is left out. The atoms described are any H, any hydroxyl's O, the nearest metal to any H on metal and, where electrons are trapped, the nearby metal or pair of metals whose spheres gain most s electrons in r²SCAN. Beside an H, those must also match the metals that hold the electrons in our DFT code. If that leaves no O or no metal, the most changed one is added, which is that within 4 Å whose 1s level the defect moves most, up or down. In, Ga and Zn count as bonded to O within 2.65, 2.35 and 2.5 Å, and to H within 2.45, 2.2 and 2.25, and H to O within 1.3.", "film's_making": "The film is modelled by 8 cubic, periodic and stoichiometric cells of 154 atoms, with no surface and no hydrogen of their own. A learned potential cooled each from a melt, at 10 K/ps from 1,900 to 700 K, at no pressure. r²SCAN relaxed the cells to zero pressure, though a cube keeps a shear stress of about 1 GPa, and aged them: it put a vacancy (neutral, and +2) or a proton at each O, or a hydride beside each metal atom, relaxed, undid that and relaxed again, and kept any form that was over 0.04 eV lower with no O–O or metal–metal bond. A wider search can still find lower ones. A sputtered or ALD film isn't made so, and its structure may differ.", "known_errors": "Against PySCF's r²SCAN with all electrons in 11 small molecules, the gradients at In, Ga and Zn were on average 10 to 12% too small with the usual potentials, and 2 to 4% with semicore ones, which free the next s and p shells. With either they were about 4% too small at O, and 3% too large at H. In four cells of amorphous InGaZnO₄, semicore potentials raised In's by 10%, Ga's by 9% and Zn's by 4%. No value here is corrected for that. In five defects' cells with the usual potentials, a cutoff of 600 eV or four k-points moved an element's in r²SCAN by under 1% on average. No larger cell was tried, and no second code has repeated a film.", "lab_check": "Against seven measured couplings of Zn, Ga and O in crystalline oxides and hydroxides, r²SCAN's median miss was 20%, which misses our bar of 15%, LAK's 20% and HSE06's 18%. r²SCAN's were 20 to 26% too small at three Ga, 43% at the one Zn, and up to 17% too large at three O. With semicore potentials, which we tried afterwards, its median miss was 18%. We found none at In or H, or in a film.", "series": "Quadrupole couplings: pairs of H in oxygen vacancies in amorphous In–Ga–Zn oxide (In:Ga:Zn = 1:3:6)", "cell": {"name": "cell 4, site 70", "atoms_with_no_defect": "In7 Ga21 Zn42 O84", "side_Å": 12.47, "film's_density_g/cm³": 5.44}, "charge": "0", "hydrogen_is": "two H on metals", "metals_about_the_vacant_site_in_the_perfect_film": "GaZn3", "atoms_within_4_Å_of_the_defect_or_described_below,_by_their_numbers_in_this_cell,_xyz_in_Å": "the vacant site: -0.90 0.63 -0.38; H 153: 0.00 0.00 0.00; H 154: -1.59 1.27 -1.28; Zn 61: -0.59 2.48 -1.11; Ga 22: -0.50 0.41 1.48; Zn 39: -3.07 1.38 -0.51; Zn 68: -0.73 -1.14 -1.24; O 148: -2.11 1.38 1.35; O 140: -1.46 -0.55 -2.99; O 116: -3.75 0.82 -2.47; O 139: 1.11 -1.26 -2.06; Zn 49: -2.45 0.95 -3.88; O 141: -1.19 -1.01 2.33; O 152: 0.93 1.76 -2.40; Ga 15: 2.05 0.33 -1.98; O 108: 0.77 1.60 2.25; O 84: -1.64 4.23 -1.21; O 78: -1.27 -2.69 -0.32; O 150: 2.88 0.86 -0.42; O 110: 2.41 -1.27 1.81; O 112: -1.03 3.00 -4.04; O 87: 0.82 3.46 -0.15; O 117: -4.57 2.74 -0.51; O 121: -4.40 0.04 0.24; Zn 66: -4.44 -0.81 -1.51; Zn 38: -3.29 4.22 -0.18; Zn 30: -1.94 -2.71 1.60; Ga 9: 3.60 -0.51 0.67; Ga 8: 0.47 1.95 -4.29; Zn 51: -3.60 0.06 2.11; Zn 65: 1.57 -3.03 1.60; Zn 31: -1.93 3.01 2.38; Zn 36: -5.22 2.02 -2.28; Zn 54: -0.95 4.66 -3.03; Ga 10: 1.17 3.38 1.66", "about_this_form": ["The perfect film here is a lower form of the cell, to which the search for this defect led."], "nuclei": [{"nucleus": "²H of atom 153", "is": "an H on metal", "neighbours_(and_how_many_O_each_metal_has)": "Ga at 1.62 Å (3 O), Zn at 1.84 Å (3 O); nearest O at 2.66 and 2.80 Å", "C_Q_MHz": {"r²SCAN": 0.073, "LAK": 0.076, "HSE06": 0.075}, "η": {"r²SCAN": 0.23, "LAK": 0.22, "HSE06": 0.24}}, {"nucleus": "²H of atom 154", "is": "an H on metal", "neighbours_(and_how_many_O_each_metal_has)": "Zn at 1.58 Å (3 O), Zn at 1.68 Å (4 O); nearest O at 2.51 and 2.51 Å", "C_Q_MHz": {"r²SCAN": 0.069, "LAK": 0.071, "HSE06": 0.071}, "η": {"r²SCAN": 0.47, "LAK": 0.48, "HSE06": 0.48}}, {"nucleus": "¹⁷O of atom 116", "is": "the most changed O within 4 Å", "neighbours_(and_how_many_O_each_metal_has)": "Zn at 1.91 Å (4 O), Zn at 1.92 Å (4 O), Zn at 2.02 Å (4 O), Zn at 2.16 Å (4 O)", "from_the_defect_Å": 2.51, "in_the_perfect_film": "Zn at 1.93 Å (4 O), Zn at 1.96 Å (4 O), Zn at 2.05 Å (5 O), Zn at 2.08 Å (4 O)", "moved_from_there_Å": 0.31, "in_the_perfect_film_in_r²SCAN": {"C_Q_MHz": -1.87, "η": 0.86}, "C_Q_MHz": {"r²SCAN": -2.48, "LAK": -2.44, "HSE06": -2.5}, "η": {"r²SCAN": 0.95, "LAK": 0.91, "HSE06": 0.97}}, {"nucleus": "⁷¹Ga of atom 22", "is": "the nearest metal to an H on metal", "neighbours": "O at 1.79, 1.89 and 1.90 Å; H at 1.62 Å; nearest metal Zn at 3.10 Å", "from_the_defect_Å": 1.62, "in_the_perfect_film": "O at 1.77, 1.88, 1.90 and 1.90 Å; nearest metal Zn at 3.03 Å", "moved_from_there_Å": 0.23, "in_the_perfect_film_in_r²SCAN": {"C_Q_MHz": -18.7, "η": 0.7}, "C_Q_MHz": {"r²SCAN": -14.4, "LAK": -14.5, "HSE06": -15.2}, "η": {"r²SCAN": 0.96, "LAK": 0.94, "HSE06": 0.9}}, {"nucleus": "⁶⁷Zn of atom 61", "is": "the nearest metal to an H on metal", "neighbours": "O at 1.97, 2.04 and 2.12 Å; H at 1.58 Å; nearest metal Zn at 2.78 Å", "from_the_defect_Å": 1.58, "in_the_perfect_film": "O at 1.92, 2.00, 2.02 and 2.04 Å; nearest metal Zn at 2.76 Å", "moved_from_there_Å": 0.21, "in_the_perfect_film_in_r²SCAN": {"C_Q_MHz": 20.0, "η": 0.9}, "C_Q_MHz": {"r²SCAN": 34.4, "LAK": 35.1, "HSE06": 34.9}, "η": {"r²SCAN": 0.87, "LAK": 0.88, "HSE06": 0.91}}], "other_atoms_within_4_Å": {"columns": "the atom (and its neighbours), its distance from the defect in Å, C_Q in MHz in the perfect film in r²SCAN, the same here in r²SCAN, LAK and HSE06, and η here in r²SCAN", "rows": ["Zn 39 (4 O and 1 H, was 5 O) 1.68 17.9 18.3 18.8 18.5 0.54", "Zn 68 (3 O and 1 H, was 4 O) 1.84 -19.3 -23.8 -24.1 -24.9 0.91", "O 148 (GaZn3) 2.24 -1.97 1.87 1.79 1.94 0.60", "O 140 (Zn4) 2.51 -2.18 -3.06 -3.00 -3.12 0.51", "O 139 (InGaZn2) 2.66 3.60 3.62 3.43 3.77 0.46", "Zn 49 (4 O) 2.76 30.9 36.3 37.1 37.1 0.72", "O 141 (GaZn2) 2.80 -4.77 4.25 4.03 4.37 0.90", "O 152 (Ga2Zn2) 2.80 2.77 2.72 -2.62 2.82 0.99", "Ga 15 (4 O) 2.87 -11.9 -10.4 -10.5 -10.8 0.80", "O 108 (Ga3) 2.87 5.92 6.04 5.70 6.20 0.37", "O 84 (Zn4) 2.96 2.96 -3.28 -3.06 -3.37 0.20", "O 78 (GaZn3) 2.99 -2.64 -2.81 -2.68 -2.89 0.16", "O 150 (Ga2Zn) 3.04 4.74 4.81 4.55 4.90 0.33", "O 110 (GaZn2) 3.27 4.89 4.62 4.33 4.74 0.91", "O 112 (GaZn3) 3.30 -3.22 -3.49 -3.31 -3.65 0.39", "O 87 (GaZn3) 3.32 -3.19 -2.91 -2.66 -3.09 0.77", "O 117 (GaZn4) 3.41 -2.06 -1.93 -1.81 -1.99 0.75", "O 121 (GaZn3) 3.42 2.73 2.41 2.24 2.47 0.80", "Zn 66 (4 O) 3.54 -18.9 19.3 19.6 19.6 0.81", "Zn 38 (4 O) 3.57 14.7 -16.7 -17.0 -17.6 0.84", "Zn 30 (5 O) 3.69 13.4 14.9 15.2 15.0 0.35", "Ga 9 (4 O) 3.70 -16.0 -15.2 -15.2 -16.1 0.86", "Ga 8 (4 O) 3.71 25.8 24.1 24.2 25.4 0.36", "Zn 51 (5 O) 3.72 14.2 11.7 12.0 11.7 0.64", "Zn 65 (4 O) 3.77 10.4 10.1 10.2 10.3 0.61", "Zn 31 (4 O) 3.78 -10.5 8.5 8.7 -8.8 0.99", "Zn 36 (4 O) 3.84 23.1 21.7 22.1 22.4 0.96", "Zn 54 (4 O) 3.87 20.2 19.4 19.9 19.9 0.35", "Ga 10 (4 O) 3.94 20.0 17.5 17.5 18.2 0.70"]}, "run_times": ["r²SCAN ground state, with core levels and field gradients, in VASP, 2 runs (154 to 155 atoms): 388 to 525 s each on 16 vCPUs (AMD EPYC, Intel Xeon).", "LAK ground state, with core levels and field gradients, in VASP (155 atoms): 1,482 s on 16 vCPUs (AMD EPYC).", "HSE06 ground state, with core levels and field gradients, in VASP (155 atoms): 2,515 s on 16 vCPUs (AMD EPYC)."]}